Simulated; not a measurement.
{"formula": "Sc2PtSn2", "space_group": "C2/m", "property": "optical response and colour of a metal", "method": {"name": "r²SCAN", "program": "dft", "known_error": "In our tests on 21 metals, its reflectance near 633 nm missed the measured one by 4 percentage points in the median, but by 19 to 28 in copper, TiN and AuAl₂, and in an earlier test by 38 in VN."}, "notes": ["The spectrum is that of independent particles, without local fields or spin–orbit coupling. The free electrons' damping isn't calculated, but taken as 0.1 eV. The transitions between bands are smeared by 0.1 eV, and their lifetimes, which would smooth peaks and dips, are left out.", "A reflectance is a flat surface's at normal incidence, and the colour is that of its mirror reflection in daylight. They and ε are means over polarisations. The film is free-standing and has that mean ε, and the sunlight is AM1.5G. The sphere is far smaller than the wavelength, and a value for a range is a mean over photon energy.", "The lowest plasmon is taken as the first energy at which ε₁ rises through zero with an ε₂ under 2, or under 5 if that zero is sharp. The strongest peak of energy loss can lie far higher. Over 8 eV ε₁ often grazes zero, so the plasmon can be many eV wide, and another zero could have counted. Its energy hasn't been tested against measurement."], "values": {"unscreened_plasma_energy_of_free_electrons_eV": 2.62, "least_unscreened_plasma_energy_over_polarisations_eV": 2.26, "polarisation_of_plasmon_and_onset": "in the direction in which the crystal conducts best", "lowest_plasmon_eV": 14.13, "interband_onset_eV": null, "reflectance_percent": {"450 nm": 50, "550 nm": 50, "633 nm": 50, "650 nm": 50}, "permittivity_at_633_nm": {"ε1": 4.1, "ε2": 19}, "interband_ε2": {"0.5 eV": 51, "0.75 eV": 37, "1 eV": 22, "1.25 eV": 23, "1.5 eV": 22, "2 eV": 19, "3 eV": 14, "5 eV": 9.5}, "colour_CIELAB": {"L*": 76, "a*": -1, "b*": 0, "C*": 1}, "sunlight_absorbed_by_an_opaque_piece_percent": 48, "daylight_through_a_10_nm_film_percent": 24, "width_of_hyperbolic_range_eV": 0.0, "absorption_of_a_small_sphere_in_water_um2_per_um3": {"400 to 700 nm": 14, "700 to 1350 nm": 5.3}, "mean_interband_ε2_from_800_to_2500_nm": 29}, "structure": {"cell": {"a": 10.471, "b": 4.291, "c": 10.64, "beta": 115.18}, "sites": [["Sc", "4i", -0.011, 0, 0.3187], ["Sc", "4i", 0.1768, 0, 0.1268], ["Pt", "4i", 0.2898, 0, 0.685], ["Sn", "4i", 0.3489, 0, 0.4525], ["Sn", "4i", 0.4492, 0, 0.1078]], "relaxed_in": "r²SCAN", "starting_structure": "a guess, made by putting other elements into a structure that a learned potential had relaxed, and scaling its cell"}, "ground_state": {"method": "r²SCAN", "program": "dft", "energy_above_hull_meV_per_atom": 88, "magnetic_order": "none"}, "notes_on_the_results": {"notes": ["The free electrons' plasma energy is 2.62 eV (2.8 at 14° from a, 2.7 along b and 2.3 at 39° from c). The plasmon is given for light polarised in the direction in which the crystal conducts best. That polarisation's ε₁ first rises through zero at 0.69 eV, but with an ε₂ of 44 that is too damped to count as a plasmon. The lowest zero that is sharp, or has little loss, is the plasmon at 14.13 eV.", "For light polarised in the direction in which the crystal conducts best, the ε₂ of the transitions between bands is already over 1 at 0.3 eV, the lowest energy that is looked at, so no onset is given. A clear window, in which it stays under 1 just above the plasmon, is looked for only where the plasmon lies under 5 eV.", "At 633 nm, depending on the polarisation, the reflectance runs from 47 to 52%, a contrast of 5 points.", "The absorption of a small sphere of it in water has no strong, clear peak between 0.5 and 5 eV, but rises to 56 μm² per μm³ by 5 eV. The sphere's plasmon needs ε₁ near −3.5 and a small ε₂.", "From 2.29 eV to 4.73 eV, ε₁ is negative for one polarisation and positive for another, and that is the widest of several such stretches. But to count as hyperbolic it has to be larger in size than ε₂ in both, and no such range is 0.05 eV wide. Within that stretch it comes nearest at 4.12 eV, where ε is −3.0 + 12i nearly perpendicular to the ab plane and 2.9 + 11i at 8° from a."]}, "run_times": {"this_property": ["r²SCAN single point with independent-particle optics (10 atoms, 288 k-points, 144-point k-mesh for the optics, 161 bands, k·p interpolation between the k-points): 39 s on 16 vCPUs (AMD EPYC)."]}}